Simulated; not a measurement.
{"formula": "CaPtO3", "space_group": "Cmcm", "property": "the thermal expansion, the Grüneisen parameter, and the volume and bulk modulus when warm", "method": {"name": "quasi-harmonic phonons, starting from the crystal as relaxed in r²SCAN", "program": "The DFT code; the learned potential PET-OMAD; the learned potential PET-MAD; the learned potential PET-OMat", "settings": {"functional": "r2SCAN", "axes": false}, "run_in": "r²SCAN", "by_quantity": ["bulk modulus: r²SCAN, Reuss's bound at 300 K", "Grüneisen parameter: r²SCAN, quasi-harmonic to first order, at 300 K", "heat capacity: r²SCAN, quasi-harmonic to first order, at constant pressure, with the electrons' part, if any, at 300 K", "linear thermal expansion: r²SCAN, quasi-harmonic to first order, at 300 K; a mean over directions", "mean linear thermal expansion: r²SCAN, quasi-harmonic to first order; a mean over directions"], "in_general": "Phonons at a few wavevectors are calculated with the crystal pulled and pushed, after relaxing it in the chosen functional. Grüneisen's relation gives the expansion, at the volume of 0 K. Further anharmonicity and magnetic disorder are left out. For 50 simple crystals at 300 K, PBEsol and r²SCAN were typically 5–10% off measurement, and one time in ten a quarter off (Adachi, 2009; Corruccini and Gniewek, 1961; others). The DFT code gives the forces and stresses. Our own scripts take the compliance and the phonons by finite differences, and sum over the modes. Learned potentials, on structures that they relaxed, usually guide the choice of wavevectors and swelling.", "caveats": ["Learned potentials only chose its wavevectors and screened its stability.", "This first-order formula was chosen here over the full quasi-harmonic one because it matched measured expansions better, and this crystal may have been among those compared."]}, "caution": "Some of these results are doubtful; see the notes after them.", "structure": {"cell": {"a": 3.142, "b": 9.892, "c": 7.35}, "sites": [["Ca", "4c", 0, 0.2496, 0.25], ["Pt", "4a", 0, 0, 0], ["O", "4c", 0, 0.9168, 0.25], ["O", "8f", 0, 0.372, 0.5473]], "relaxed_in": "r²SCAN", "starting_structure": "a measured one from the Crystallography Open Database"}, "values": {"mean_linear_thermal_expansion_at_300_K_by_r²SCAN_in_10⁻⁶/K": 7.4, "mean_linear_thermal_expansion_from_300_to_1000_K_by_r²SCAN_in_10⁻⁶/K": 8.9, "mean_Grüneisen_parameter_at_300_K_by_r²SCAN": 1.32, "thermal_pressure_coefficient_at_300_K_by_r²SCAN_in_MPa/K": 3.61, "Reuss_bulk_modulus_at_300_K_by_r²SCAN_in_GPa": "160.2 (and 168.0 at 0 K without vibrations)", "heat_capacity_at_constant_pressure_at_300_K_by_r²SCAN_in_J/(K·mol_of_atoms)": 19.1, "volume_at_300_K_with_vibrations_by_r²SCAN_in_Å³_per_atom": "11.55 (and 11.42 without them)", "mean_linear_thermal_expansion_at_300_K_in_the_full_quasi-harmonic_approximation_by_r²SCAN_in_10⁻⁶/K": 7.6, "share_of_the_positive_part_of_the_expansion_at_300_K_that_modes_with_a_negative_Grüneisen_parameter_cancel_by_r²SCAN_in_%": 0}, "notes_on_the_results": {"notes": ["Thermal expansion, quasi-harmonic to first order, in the DFT code with r²SCAN. The phonons are frozen waves at 2 special wavevectors, in supercells of up to 20 atoms, with the crystal pulled and pushed by up to 0.8%. The wavevectors were chosen by the learned potentials PET-OMAD and PET-MAD, which give 8.1 and 7.0 × 10⁻⁶/K for the mean coefficient, on structures that the potentials relaxed and DFT didn't. In our tests such a set typically missed a denser one's mean coefficient by 1%, and one time in ten by 4%.", "At 300 K the mean linear coefficient is 7.4 × 10⁻⁶/K. The mean coefficient is 2.9 at 100 K, 5.8 at 200 K, 8.2 at 400 K, 8.7 at 500 K, 9.1 at 700 K, 9.4 at 1000 K and 9.5 at 1300 K, and averages 8.9 from 300 to 1000 K. The modes and the stiffness are kept as at 0 K, so a real crystal's coefficient usually rises further when hot.", "At 300 K the coefficient is the mean Grüneisen parameter, 1.32, times the heat capacity, 2.73 J/(K cm³), over three times the bulk modulus, 162.8 GPa by Reuss's bound, all at the volume that zero-point motion gives at 0 K. The first two multiply to the thermal pressure coefficient, by which the pressure rises at fixed volume: 3.61 MPa/K. The full quasi-harmonic approximation, which lets the crystal soften as it swells and here, as a simplification, takes each frequency as a straight line in the strain, gives 7.6 × 10⁻⁶/K, and in insulators tends to overshoot.", "The lowest third of the modes, at 161 cm⁻¹ on average and with 45% of their kinetic energy on Ca, have a Grüneisen parameter of 1.57, and add 3.6 × 10⁻⁶/K to the mean coefficient. For the middle third (373 cm⁻¹, 76% on O) those are 1.03 and 1.9, and for the highest (562 cm⁻¹, 94% on O) 1.30 and 1.8. In our test, a finer set of wavevectors typically moved such a parameter by under 0.1, but by up to 0.4, and a frequency by up to 6%. No mode at these wavevectors has a negative Grüneisen parameter.", "Zero-point motion changes the static crystal's volume by +0.74%, and warming to 300 K by a further +0.37%, which makes 11.55 Å³ per atom. That takes the bulk modulus from the static crystal's 168.0 GPa to 160.2. The heat capacity at 300 K is 18.9 J/(K·mol of atoms) at constant volume, and 19.1 at constant pressure.", "The calculated modes' frequencies follow, in cm⁻¹ at the volume of 0 K, with each one's Grüneisen parameter under an even pressure in brackets. At q = (0, 0, 1/2), which stands for 50.0% of the zone: 2 × 58 (1.07), 2 × 69 (1.39), 2 × 135 (1.48), 2 × 164 (2.10), 2 × 236 (1.86), 2 × 250 (1.76), 2 × 295 (1.06), 2 × 351 (0.84), 2 × 420 (0.81), 2 × 494 (1.69), 2 × 519 (1.05), 2 × 543 (1.14), 2 × 544 (1.46), 2 × 565 (1.00), 2 × 671 (1.50). At q = (1/2, 1/2, 1/2), which stands for 50.0% of the zone: 2 × 163 (0.49), 2 × 168 (1.78), 2 × 169 (2.33), 2 × 194 (1.50), 2 × 263 (0.94), 2 × 284 (0.86), 2 × 321 (1.23), 2 × 399 (0.87), 2 × 430 (0.84), 2 × 479 (1.63), 2 × 492 (1.36), 2 × 515 (1.26), 2 × 545 (1.08), 2 × 572 (1.34), 2 × 657 (1.54). Here q is in the reciprocal axes of the conventional cell.", "In DFT the crystal is stable at the wavevectors that were calculated, near the volume that zero-point motion gives it, and hasn't been tested elsewhere. It is stable throughout the zone in the learned potentials PET-OMAD, PET-MAD and PET-OMat, on structures that the potentials relaxed and DFT didn't. Left out are defects, melting and other changes of phase, and any anharmonicity beyond the modes' shift with strain."], "on_the_method": {"caveats": ["The wavevectors were chosen by the learned potentials PET-OMAD and PET-MAD, which give 8.1 and 7.0 × 10⁻⁶/K for the mean coefficient, on structures that the potentials relaxed and DFT didn't. In our tests such a set typically missed a denser one's mean coefficient by 1%, and one time in ten by 4%.", "For the middle third (373 cm⁻¹, 76% on O) those are 1.03 and 1.9, and for the highest (562 cm⁻¹, 94% on O) 1.30 and 1.8. In our test, a finer set of wavevectors typically moved such a parameter by under 0.1, but by up to 0.4, and a frequency by up to 6%."]}}, "run_times": {"this_calculation": ["The learned potential PET-OMAD, relaxation, and quasi-harmonic phonons in supercells (10-atom unit cell): 93 s on 4 vCPUs (AMD EPYC).", "The learned potential PET-MAD, relaxation, and quasi-harmonic phonons in supercells (10-atom unit cell): 2.2 min on 4 vCPUs (AMD EPYC).", "The learned potential PET-OMat, relaxation, and quasi-harmonic phonons in supercells (10-atom unit cell): 93 s on 4 vCPUs (AMD EPYC).", "r²SCAN single point, 18 runs (10 atoms, 240 k-points): 6 to 9 s each on 4 vCPUs (AMD EPYC), summing to 2.0 min.", "r²SCAN single point, 26 runs (20 atoms, 108 k-points): 9 to 31 s each on 16 vCPUs, summing to 6.8 min.", "Together these used 2.3 vCPU-hours."]}}